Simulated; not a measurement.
{"formula": "CuFeCr4Se8", "space_group": "F-43m", "property": "relaxed structure and formation energy", "method": {"name": "r²SCAN", "program": "dft", "known_error": "On compounds other than oxides and halides in our tests, it missed measured formation enthalpies by 0.06 eV per atom and volumes by 1.6% on average. Its competing phases and elements may have used any of our builds. Put on one zero, their energies agreed within 0.13 meV per atom in nine of ten, but about one magnetic run in fifty ended in another state."}, "notes": ["A learned potential took the relaxation's first steps, and DFT finished it. No distortion of lower symmetry was looked for, except any that an order of spins or orbitals brings, so the crystal may be unstable against one.", "The hull is built from a list of measured and predicted phases of these elements, in the same method. Most of those were relaxed by a learned potential and then loosely by DFT, which in a few left the potential's cell as it was.", "In our tests the cohesive energies of 22 transition metals missed by 0.4 eV per atom on average, and a compound carries its elements' errors in proportion.", "A label such as Se1 counts that element's sites, in the structure's order.", "Our list of phases has no other structure of this formula, so none was compared.", "The relaxed crystal is itself among the listed phases, one from the Materials Project.", "r²SCAN's large moments can open a gap in a chalcogenide or pnictide of Fe, Co or Ni that is really a metal, as FeSe is, though a real gap may also be over twice as wide.", "r²SCAN can choose the wrong magnetic order, or give one to a crystal that really has none."], "structure": {"cell": {"a": 10.448}, "sites": [["Cu", "4a", 0, 0, 0], ["Fe", "4c", 0.25, 0.25, 0.25], ["Cr", "16e", 0.6271, 0.6271, 0.6271], ["Se", "16e", 0.3826, 0.3826, 0.3826], ["Se", "16e", 0.8671, 0.8671, 0.8671]], "relaxed_in": "r²SCAN", "before_relaxation": {"source": "a calculated one from the Materials Project", "space_group": "F-43m", "cell": {"a": 10.484}, "sites": [["Cu", "4a", 0, 0, 0], ["Fe", "4c", 0.25, 0.25, 0.25], ["Cr", "16e", 0.6267, 0.6267, 0.6267], ["Se", "16e", 0.3824, 0.3824, 0.3824], ["Se", "16e", 0.867, 0.867, 0.867]]}}, "values": {"formation_energy_eV_per_atom": -0.729, "energy_above_hull_meV_per_atom": 0, "cohesive_energy_eV_per_atom": 3.78, "band_gap_eV": 0.1, "gap_is_direct": false, "least_direct_gap_eV": 0.64, "density_g_per_cm3": 5.59, "volume_Å3_per_atom": 20.36, "magnetic_order": "ferrimagnetic", "kind_of_order_is_decided_in_this_method": true, "net_moment_μB_per_formula_unit": 7.0, "dimensions_of_bonding": 3, "is_polar": false, "nearest_neighbours_Å": {"Fe–Se": 2.4, "Cu–Se": 2.41, "Cr–Se": 2.51}, "neighbours": {"Cu": "4 Se at 2.41 Å [CuSe₄ tetrahedron]", "Fe": "4 Se at 2.40 Å [FeSe₄ tetrahedron]", "Cr": "6 Se (3 at 2.51 and 3 at 2.56 Å) [CrSe₆ octahedron, angles 85 to 94°]", "Se1": "1 Fe at 2.40 Å and 3 Cr at 2.56 Å", "Se2": "1 Cu at 2.41 Å and 3 Cr at 2.51 Å"}, "shortest_distances_of_other_pairs_Å": {"Cr–Cr": 3.63}, "lowest_mixture_of_other_formulas": [{"formula": "Cu3FeCr8Se16", "space_group": "P-4m2", "share_of_atoms": 0.667, "formation_energy_eV_per_atom": -0.718, "structure_is_by_analogy": true}, {"formula": "Cr2Se3", "space_group": "R-3", "share_of_atoms": 0.238, "formation_energy_eV_per_atom": -0.834, "structure_is_from": "the Materials Project"}, {"formula": "FeSe", "space_group": "P4/nmm", "share_of_atoms": 0.095, "formation_energy_eV_per_atom": -0.411, "structure_is_from": "the Materials Project"}], "energy_above_that_mixture_meV_per_atom": -13}, "notes_on_the_results": {"notes": ["Through its 4 Se, Cu shares corners with 12 Cr. Through its 4 Se, Fe shares corners with 12 Cr. Through its 6 Se, Cr shares edges with 6 Cr, and corners with 3 Cu and 3 Fe.", "The formation energy is relative to fcc Cu, ferromagnetic bcc Fe, antiferromagnetic bcc Cr and trigonal Se.", "The band gap runs from the top of the valence bands at Γ in the minority spin to the bottom of the conduction bands at Γ in the other. The least direct gap within one spin lies at X."]}, "run_times": {"relaxation_and_ground_state": ["The learned potential PET-OMat, first guess at the structure, which DFT may not use (14 atoms): 12 s on 4 vCPUs (AMD EPYC).", "r²SCAN single point, 3 runs (14 atoms, spin-polarised): from 46 s (3×3×3 k-mesh) to 2.2 min (7×7×7 k-mesh) on 4 vCPUs (AMD EPYC), summing to 4.3 min.", "r²SCAN single point (14 atoms, 6×6×6 k-mesh, spin-polarised, light settings): 54 s on 16 vCPUs (AMD EPYC).", "r²SCAN relaxation (14 atoms, 5×5×5 k-mesh, spin-polarised, 6 steps): 1.8 min on 16 vCPUs (AMD EPYC).", "r²SCAN single point, 3 runs (14 atoms): from 20 s (6×6×6 k-mesh, light settings) to 53 s (7×7×7 k-mesh, spin-polarised) on 4 vCPUs (AMD EPYC), summing to 1.7 min.", "r²SCAN single point, 8 runs (spin-polarised, light settings): from 20 s (14 atoms, 6×6×6 k-mesh) to 64 s (28 atoms, 108 k-points) on 16 vCPUs (AMD EPYC), summing to 6.0 min.", "r²SCAN relaxation, 2 runs (14 atoms, spin-polarised): 13 s (5×5×5 k-mesh, 3 steps) and 18 s (4×4×4 k-mesh, 4 steps) on 16 vCPUs (AMD EPYC).", "r²SCAN single point with band energies, 2 runs (14 atoms, 7×7×7 k-mesh, spin-polarised): 16 s (bands at 11 k-points) and 36 s (bands at 48 k-points) on 16 vCPUs (AMD EPYC).", "Together these used 3.1 vCPU-hours."]}}